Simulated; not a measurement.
{"formula": "GeVSe3", "space_group": "P2_1/m", "property": "band gap", "method": {"name": "HSE06, without phonons or spin–orbit coupling", "program": "dft", "known_error": "In our tests HSE06 left no gap in two magnets that are measured to have one of about 1 eV or more."}, "notes": ["The calculation keeps the crystal's symmetry, so it could miss a gap that needs orbitals or charges to order, or atoms to pair.", "The remaining notes are on the crystal's structure and ground state.", "r²SCAN+rVV10 can give a metal moments that are too large, or that the real one lacks, and can choose the wrong order."], "caution": "The crystal's structure or ground state is in some doubt; see the notes after the results.", "structure": {"cell": {"a": 6.62, "b": 3.568, "c": 9.182, "beta": 89.9}, "sites": [["Ge", "2e", 0.0672, 0.25, 0.2938], ["V", "2e", 0.4291, 0.25, 0.6631], ["Se", "2e", 0.1178, 0.25, 0.8346], ["Se", "2e", 0.4106, 0.25, 0.181], ["Se", "2e", 0.7456, 0.25, 0.4938]], "relaxed_in": "r²SCAN+rVV10", "starting_structure": "a calculated one from the Alexandria database"}, "values": {"band_gap_eV": 0.0}, "ground_state": {"method": "r²SCAN+rVV10", "program": "dft", "energy_above_hull_meV_per_atom": 47, "band_gap_eV": 0.0, "magnetic_order": "antiferromagnetic"}, "notes_on_the_results": {"notes": ["The valence and conduction bands overlap, by at least 0.06 eV.", "The remaining notes are on the crystal's structure and ground state.", "The ground state's bands, in r²SCAN+rVV10, touch or overlap only slightly, and that functional can close a real gap."]}, "run_times": {"this_property": ["HSE06 single point with band energies, 2 runs (10 atoms, 72 k-points, bands at 9 k-points, spin-polarised): 2.1 to 2.7 min each on 16 vCPUs (Intel Xeon).", "PBEsol+U single point, 6 runs (10 atoms, 18 k-points, spin-polarised): 12 to 21 s each on 4 vCPUs (Intel Xeon), summing to 91 s.", "PBEsol+U search for the lowest filling of the orbitals (10 atoms, 18 k-points, spin-polarised, light settings): 3.6 min on 4 vCPUs (Intel Xeon).", "Together these used 98 vCPU-minutes."]}}